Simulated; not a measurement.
{"formula": "PbO", "space_group": "Imm2", "property": "relaxed structure and formation energy", "method": {"name": "r²SCAN+rVV10", "program": "dft", "known_error": "On layered crystals in our tests, it missed measured formation enthalpies by 0.08 eV per atom and volumes by 1.9% on average. Its competing phases and elements may have used any of our builds. Put on one zero, their energies agreed within 0.13 meV per atom in nine of ten, but about one magnetic run in fifty ended in another state."}, "notes": ["A learned potential took the relaxation's first steps, and DFT finished it. No distortion of lower symmetry was looked for, except any that an order of spins or orbitals brings, so the crystal may be unstable against one.", "The values with spin–orbit coupling rest on a further run, with no atom moved. All the others leave it out. In our tests on four compounds of Pb, formation energies lay 0.12 eV per atom below measured enthalpies on average without the coupling, and 0.03 below with it.", "The hull is built from a list of measured and predicted phases of these elements, in the same method. Most of those were relaxed by a learned potential and then loosely by DFT, which in a few left the potential's cell as it was.", "Without spin–orbit coupling, which lowers free atoms of Tl, Pb, Bi and Po, the cohesive energy is too high.", "A label such as Pb1 counts that element's sites, in the structure's order.", "The formation energy is relative to fcc Pb and O₂ molecules.", "The gap in r²SCAN+rVV10 is typically 20 to 30% too narrow, by our tests."], "structure": {"cell": {"a": 3.546, "b": 13.837, "c": 4.684}, "sites": [["Pb", "2a", 0, 0, 0], ["Pb", "4d", 0, 0.3434, -0.0018], ["O", "2b", 0, 0.5, 0.2117], ["O", "4d", 0, 0.1674, 0.8023]], "relaxed_in": "r²SCAN+rVV10", "before_relaxation": {"source": "a calculated one from the Alexandria database", "space_group": "Imm2", "cell": {"a": 3.638, "b": 13.896, "c": 5.013}, "sites": [["Pb", "2a", 0, 0, 0], ["Pb", "4d", 0, 0.344, 0.0258], ["O", "2b", 0, 0.5, 0.23], ["O", "4d", 0, 0.1674, 0.8087]]}}, "values": {"formation_energy_eV_per_atom": -1.162, "energy_above_hull_meV_per_atom": 109, "cohesive_energy_eV_per_atom": 4.14, "band_gap_eV": 1.42, "gap_is_direct": false, "least_direct_gap_eV": 1.79, "density_g_per_cm3": 9.68, "volume_Å3_per_atom": 19.15, "magnetic_order": "none", "formation_energy_with_spin_orbit_eV_per_atom": -1.045, "band_gap_with_spin_orbit_eV": 1.35, "least_direct_gap_with_spin_orbit_eV": 1.75, "dimensions_of_bonding": 3, "is_polar": true, "nearest_neighbours_Å": {"Pb–O": 2.23}, "neighbours": {"Pb1": "4 O (2 at 2.23 and 2 at 2.49 Å) [PbO₄, all to one side, with angles of 77, 105 and 136°]", "Pb2": "4 O (2 at 2.28, 1 at 2.39 and 1 at 2.60 Å) [PbO₄, with angles of 78, 99, 102 and 176°]", "O1": "4 Pb (2 at 2.23 and 2 at 2.39 Å)", "O2": "4 Pb (2 at 2.28, 1 at 2.49 and 1 at 2.60 Å)"}, "shortest_distances_of_other_pairs_Å": {"Pb–Pb": 3.55}, "lowest_mixture_of_other_formulas": [{"formula": "Pb5O6", "space_group": "P2_1/c", "share_of_atoms": 0.917, "formation_energy_eV_per_atom": -1.172, "structure_is_by_analogy": true}, {"formula": "Pb", "share_of_atoms": 0.083}], "energy_above_that_mixture_meV_per_atom": -88}, "measured": ["Measured on PbO (litharge (α, tetragonal), P4/nmm): band gap 1.9 eV.", "Measured on PbO (phase not stated): band gap 2.76 eV.", "Measured on PbO (phase not stated): band gap 2.8 eV.", "Measured on PbO (phase not stated): cohesive energy 661.5 kJ/mol (298.15 K, atomisation enthalpy at 298 K).", "Measured on PbO (red, P4/nmm): cohesive energy 3.4214 eV per atom (0 K).", "Measured on PbO (phase not stated): cohesive energy 661.5 kJ/mol (298 K).", "Measured on PbO (litharge, tetragonal, P4/nmm): density 9.334 g/cm³ (X-ray).", "Measured on PbO (phase not stated): density 9.53 g/cm³.", "Measured on PbO (phase not stated): density 9.6 g/cm³.", "Measured on PbO (P4/nmm): formation enthalpy -219.2 kJ/mol (red form).", "Measured on PbO (phase not stated): formation enthalpy -217.32 kJ/mol, or -1.1262 eV/atom (298.15 K).", "Measured on PbO (red, II, P4/nmm): formation enthalpy -52.4 kcal/mol.", "Measured on PbO (P4/nmm): smallest direct gap 2.84 eV (300 K, optical absorption).", "Measured on PbO (P4/nmm): volume 19.68 Å³/atom (77 K, diffraction).", "Measured on PbO (P4/nmm): volume 19.88 Å³/atom (300 K, diffraction)."], "notes_on_the_results": {"notes": ["Through its 4 O, Pb1 shares edges with 4 Pb, and corners with 4 Pb (Pb–O–Pb 105 to 138°). Through its 4 O, Pb2 shares edges with 2 Pb, and corners with 8 Pb (Pb–O–Pb 102 to 138°).", "The crystal lies 109 meV per atom above another structure of this formula, a measured one (COD 9012701) in space group P4/nmm. That structure has a formation energy of −1.271 eV per atom and 19.9 Å³ per atom, and is listed with 4 atoms in its primitive cell. On its own mesh of k-points, that structure's gap is 1.6 eV in r²SCAN+rVV10.", "No moments survive from a start with parallel spins.", "The band gap is indirect, from a point near k = (0.27, 0.06, 0) to the zone-boundary point k = (0.5, 0.5, 0). The least direct gap lies at the zone-boundary point k = (0.5, 0.5, 0). Here k is in the reciprocal axes of the conventional cell."]}, "run_times": {"relaxation_and_ground_state": ["The learned potential PET-MAD, first guess at the structure, which DFT may not use (6 atoms): 14 s on 4 vCPUs (AMD EPYC).", "r²SCAN+rVV10 single point, 2 runs (6 atoms): 7 s (64 k-points) and 13 s (80 k-points, spin-polarised) on 4 vCPUs (Intel Xeon).", "r²SCAN+rVV10 relaxation (6 atoms, 80 k-points, 8 steps): 19 s on 4 vCPUs (Intel Xeon).", "r²SCAN+rVV10 relaxation (6 atoms, 384 k-points, 5 steps): 12 s on 16 vCPUs (Intel Xeon).", "r²SCAN+rVV10 single point with band energies, 3 runs (6 atoms, 80 k-points): from 8 s (bands at 11 k-points) to 16 s (bands at 106 k-points) on 4 vCPUs (Intel Xeon), summing to 33 s.", "r²SCAN+rVV10+SOC single point with band energies (6 atoms, 64 k-points, bands at 11 k-points): 18 s on 4 vCPUs (Intel Xeon).", "Together these used 10 vCPU-minutes."]}}